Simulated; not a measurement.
{"material": "amorphous SiO₂/largely crystalline HfO₂ with an oxide layer of 75% Y and 25% Eu", "family": "dipole layers between amorphous silica and largely crystalline hafnia", "design": {"dopant": "Y", "codopant": "Eu", "share": 25}, "added_cations_1e14_per_cm2": {"Eu": 1.81, "Y": 5.44}, "method": "Learned potentials made this structure. NEP89 quenched the two films, and PET-MAD relaxed them, and then, with every mass set to 25 u, melted the middle of the stack at 5000 K, held it at 3200 K for 4.5 ps, cooled it to 1400 K in 9 ps and then to 100 K, and relaxed it. r²SCAN in VASP at 420 eV (PAW, Γ point, dipole correction) then relaxed it for up to 12 steps, towards 0.12 eV/Å. Atoms tagged 0 stayed where the potentials put them, and those tagged 2 moved as one body. A threshold shift is the vacuum step of a blank, which is the same stack with a layer of HfO₂, less this stack's. The learned potential is poor for open 4f shells, so it melted Y in place of Eu, and only the DFT relaxation tells the two apart. There Eu is trivalent, with its 4f electrons held in the core, so their levels are left out of the gap. Our DFT code has no PAW file of Eu, Gd or Yb with 4f in the core, so VASP calculated these cells. The undoped ones are our DFT code's.", "check_against_measurements": "This method missed its check: for six elements, differences between mean shifts were 0.32 V off, where 0.25 was allowed and predicting no change gives 0.44. That supports a large change's direction, and not its size. The other quantities are unchecked. No measured shift was compared for Eu. Measured with Y alone, in other stacks: −0.14 V for 0.1 nm of its oxide, and −0.22 V for 0.7 nm (Zheng et al., IEEE Transactions on Electron Devices, 2022).", "limits": "There is no silicon channel, gate metal or fixed charge, and the layer was put at the interface by hand. The potentials have no explicit long-range electrostatics. PET-MAD's energies favour large dipoles more than r²SCAN's do, so it probably exaggerates differences between layers. The slab's free faces can set its gap. The melt's height is fixed by an assumed volume for each oxide, which the added thickness mostly repeats.", "note": "This is one small glass. Its step scatters from glass to glass by 0.6 to 1.2 V, depending on the layer, so only the mean of many is a prediction. A state's shares are of its weight inside VASP's PAW spheres, and another division would give other shares.", "zero_of_the_shifts": "The blank only adds HfO₂ to HfO₂, which should shift nothing, yet its vacuum step lies 0.26 ± 0.05 V from that of the stack with no layer, for an unknown cause. So the zero of these shifts is unsure by about that much, and those from the blank were mostly more negative than the measured ones.", "threshold_shift_of_all_cells_V": {"mean": -0.601, "standard_error": 0.073, "cells": 128, "mean_from_the_stack_with_no_layer": -0.336}, "r2SCAN": {"vacuum_step_hafnia_less_silica_eV": -0.639, "slab_gap_eV": 4.004, "highest_filled_state_shares": {"O": 0.92, "Si": 0.0, "Hf": 0.06, "Eu": 0.0, "Y": 0.02}, "lowest_empty_state_shares": {"O": 0.57, "Si": 0.34, "Hf": 0.05, "Eu": 0.02, "Y": 0.03}, "threshold_shift_V": -0.979, "largest_force_left_eV_per_angstrom": 0.233, "dopants": {"Eu": {"effective_coordination_number": 4.73, "oxygen_bond_angstrom": 2.264, "share_of_its_oxygens_on_Si": 0.25, "share_of_its_oxygens_on_Hf": 0.62}, "Y": {"effective_coordination_number": 4.92, "oxygen_bond_angstrom": 2.237, "share_of_its_oxygens_on_Si": 0.46, "share_of_its_oxygens_on_Hf": 0.58}}, "Si_O_Si_bridges": 38, "oxygens_on_one_Si": 19, "O_O_bonds": 0}, "structure_from_the_learned_potentials": {"cell_angstrom": [10.5, 10.5, 29.0], "elements": "O O O O Si O Si O O O O O Si O O Si Si Si O Si Si O O O Si O Si O O Si O O O Si O O O O O Si Si O O Si O O O O O Si Si O O O O O O Si Si O Si O O O Si Si O O Si O O Si O O Hf Hf O O O O O O O O O Hf Hf O Hf O Hf Hf Hf Hf O O Hf O Hf O O O O O O O O Hf Hf O Hf Hf Hf O O O Hf O O O O O O Hf O Hf O O O O O O Hf Hf O O O Hf O O O O Hf Hf Eu Eu O Y Y O O O Y O Y O O O O O O O Y Y", "tags": "10110000110111101011100100001110110111110001000101110100000011100101001011211212112221121211122221221211121222221122222121121111121221211112221211111111111111111111", "positions_angstrom": [[2.015, 8.688, 12.223], [8.443, 6.073, 7.672], [10.296, 3.36, 15.421], [5.011, 1.134, 9.328], [9.724, 2.888, 8.154], [2.887, 0.908, 7.858], [4.263, 3.494, 6.826], [10.034, 6.24, 5.662], [0.981, 9.039, 9.849], [2.98, 0.954, 13.124], [4.219, 4.968, 6.159], [9.106, 6.391, 10.263], [3.556, 1.762, 9.09], [3.254, 5.543, 10.498], [10.007, 8.24, 11.945], [7.697, 0.242, 5.683], [2.495, 2.106, 12.064], [8.454, 5.959, 6.039], [7.02, 1.713, 10.935], [2.71, 0.265, 14.592], [4.324, 6.45, 14.442], [3.634, 6.554, 8.021], [2.22, 6.694, 5.856], [8.823, 3.052, 11.966], [1.938, 1.7, 6.772], [7.77, 4.581, 5.449], [6.352, 8.117, 5.943], [4.83, 7.526, 5.799], [7.656, 4.257, 9.767], [5.983, 0.527, 10.425], [3.911, 0.613, 18.608], [3.028, 2.708, 6.07], [8.923, 8.806, 8.831], [8.761, 5.339, 9.109], [8.655, 2.882, 6.966], [9.096, 2.073, 9.427], [4.865, 7.698, 10.309], [4.125, 10.214, 15.264], [2.699, 1.708, 10.462], [8.139, 2.862, 10.513], [7.491, 9.409, 8.326], [9.236, 10.458, 5.24], [0.541, 7.594, 7.757], [0.756, 9.267, 11.444], [6.641, 9.567, 5.211], [3.904, 3.24, 8.418], [10.012, 4.357, 8.788], [6.875, 9.888, 9.716], [6.643, 8.289, 7.526], [3.953, 6.679, 9.613], [9.759, 4.096, 16.752], [0.128, 0.188, 11.726], [7.672, 0.173, 7.318], [7.411, 7.534, 11.946], [0.144, 10.117, 7.525], [0.609, 8.67, 5.356], [5.844, 3.1, 6.655], [0.024, 8.908, 8.605], [0.727, 7.261, 6.157], [7.322, 1.73, 5.131], [8.921, 7.011, 11.768], [4.304, 5.733, 12.988], [1.682, 5.404, 12.662], [1.306, 0.767, 5.6], [0.179, 10.134, 5.894], [3.138, 5.016, 12.083], [0.671, 2.4, 7.572], [9.449, 6.04, 12.933], [3.73, 6.478, 6.423], [7.495, 7.1, 5.397], [3.475, 3.44, 12.157], [7.357, 3.101, 6.038], [7.671, 5.291, 20.273], [3.573, 7.609, 17.365], [7.413, 7.185, 23.441], [0.426, 3.63, 19.454], [5.779, 9.997, 17.397], [8.56, 1.936, 23.869], [6.193, 3.866, 18.66], [8.887, 3.687, 22.056], [7.477, 1.373, 19.378], [8.971, 7.162, 18.863], [3.31, 5.432, 23.866], [0.913, 3.683, 21.863], [0.874, 8.935, 23.821], [4.301, 1.22, 16.737], [9.179, 0.159, 19.182], [8.562, 8.934, 23.869], [7.337, 3.369, 20.118], [6.161, 3.688, 21.856], [6.003, 8.735, 12.596], [4.103, 3.554, 19.303], [3.801, 7.255, 19.361], [7.413, 3.686, 23.442], [3.316, 8.939, 23.865], [6.12, 8.937, 23.81], [4.752, 8.938, 22.335], [0.624, 7.849, 17.648], [10.004, 8.936, 22.347], [3.315, 1.936, 23.865], [2.266, 8.479, 19.845], [3.632, 3.686, 22.048], [1.371, 9.875, 14.805], [9.126, 0.999, 14.715], [4.866, 8.893, 20.233], [3.636, 7.186, 22.056], [2.799, 6.636, 14.975], [4.752, 1.938, 22.335], [7.416, 0.184, 23.442], [0.871, 1.937, 23.823], [10.004, 1.937, 22.348], [2.166, 3.684, 23.446], [5.868, 0.069, 19.515], [7.506, 9.311, 19.684], [8.885, 7.189, 22.05], [6.115, 5.436, 23.813], [2.166, 7.186, 23.446], [6.162, 7.184, 21.854], [0.914, 7.188, 21.862], [4.458, 5.415, 20.166], [3.635, 0.188, 22.049], [2.238, 2.849, 19.518], [5.936, 7.167, 18.349], [2.17, 0.185, 23.447], [2.485, 1.48, 15.749], [7.278, 7.216, 19.857], [9.501, 3.019, 17.964], [9.846, 2.075, 20.276], [5.11, 2.066, 20.275], [0.868, 5.44, 23.814], [5.239, 5.853, 15.646], [8.558, 5.438, 23.865], [4.749, 5.435, 22.337], [5.447, 8.141, 16.594], [6.12, 1.938, 23.809], [10.167, 9.116, 20.242], [10.396, 5.384, 20.26], [1.782, 6.491, 16.858], [8.947, 10.302, 17.231], [8.888, 0.186, 22.056], [0.914, 0.185, 21.866], [6.163, 0.185, 21.856], [0.502, 7.304, 19.624], [10.0, 5.439, 22.341], [8.876, 0.819, 12.647], [7.412, 0.084, 15.682], [5.269, 10.311, 11.649], [10.364, 4.086, 13.307], [6.203, 4.061, 16.557], [0.597, 0.572, 18.4], [7.238, 9.948, 13.469], [0.535, 4.851, 17.506], [1.056, 7.357, 13.62], [0.236, 6.574, 15.478], [0.238, 0.949, 16.197], [1.04, 2.592, 12.47], [2.176, 6.067, 18.913], [7.306, 8.259, 15.917], [6.088, 1.932, 16.017], [5.036, 7.921, 14.23], [4.123, 3.259, 17.33], [8.404, 4.999, 16.525], [9.064, 7.253, 16.714], [2.086, 0.144, 19.805]]}, "structure_after_r2SCAN": {"cell_angstrom": [10.5, 10.5, 29.0], "elements": "O O O O Si O Si O O O O O Si O O Si Si Si O Si Si O O O Si O Si O O Si O O O Si O O O O O Si Si O O Si O O O O O Si Si O O O O O O Si Si O Si O O O Si Si O O Si O O Si O O Hf Hf O O O O O O O O O Hf Hf O Hf O Hf Hf Hf Hf O O Hf O Hf O O O O O O O O Hf Hf O Hf Hf Hf O O O Hf O O O O O O Hf O Hf O O O O O O Hf Hf O O O Hf O O O O Hf Hf Eu Eu O Y Y O O O Y O Y O O O O O O O Y Y", "tags": "10110000110111101011100100001110110111110001000101110100000011100101001011211212112221121211122221221211121222221122222121121111121221211112221211111111111111111111", "positions_angstrom": [[2.14, 8.499, 12.106], [8.443, 6.073, 7.672], [10.085, 3.576, 15.543], [5.035, 1.099, 9.124], [9.724, 2.888, 8.154], [2.887, 0.908, 7.858], [4.263, 3.494, 6.826], [10.034, 6.24, 5.662], [1.073, 8.96, 9.772], [3.08, 0.929, 12.989], [4.219, 4.968, 6.159], [9.252, 6.445, 10.189], [3.576, 1.76, 9.053], [3.267, 5.574, 10.501], [10.022, 8.367, 11.859], [7.697, 0.242, 5.683], [2.501, 2.082, 12.002], [8.454, 5.959, 6.039], [6.886, 1.882, 10.796], [2.834, 0.367, 14.498], [4.329, 6.724, 14.26], [3.634, 6.554, 8.021], [2.22, 6.694, 5.856], [8.788, 3.147, 11.846], [1.938, 1.7, 6.772], [7.77, 4.581, 5.449], [6.352, 8.117, 5.943], [4.83, 7.526, 5.799], [7.62, 4.372, 9.688], [5.95, 0.618, 10.325], [3.918, 1.099, 18.323], [3.028, 2.708, 6.07], [8.926, 8.827, 8.853], [8.804, 5.386, 9.09], [8.655, 2.882, 6.966], [9.046, 2.103, 9.426], [4.928, 7.697, 10.284], [4.274, 10.39, 15.199], [2.724, 1.705, 10.407], [8.045, 2.974, 10.435], [7.491, 9.409, 8.326], [9.236, 10.458, 5.24], [0.541, 7.594, 7.757], [0.946, 9.217, 11.36], [6.641, 9.567, 5.211], [3.904, 3.24, 8.418], [10.012, 4.357, 8.788], [6.924, 9.938, 9.746], [6.643, 8.289, 7.526], [3.957, 6.702, 9.611], [9.683, 4.655, 16.694], [0.533, 0.208, 11.602], [7.672, 0.173, 7.318], [7.454, 7.486, 11.803], [0.144, 10.117, 7.525], [0.609, 8.67, 5.356], [5.844, 3.1, 6.655], [0.024, 8.908, 8.605], [0.727, 7.261, 6.157], [7.322, 1.73, 5.131], [8.988, 7.064, 11.681], [4.296, 5.717, 12.976], [1.676, 5.279, 12.645], [1.306, 0.767, 5.6], [0.179, 10.134, 5.894], [3.153, 4.979, 12.071], [0.671, 2.4, 7.572], [9.555, 6.057, 12.805], [3.73, 6.478, 6.423], [7.495, 7.1, 5.397], [3.493, 3.41, 12.086], [7.357, 3.101, 6.038], [7.664, 6.049, 20.03], [3.539, 8.131, 17.084], [7.476, 7.839, 23.124], [0.57, 4.3, 19.304], [5.873, 10.637, 17.169], [8.623, 2.589, 23.552], [6.258, 4.469, 18.408], [8.95, 4.34, 21.739], [7.518, 2.018, 19.121], [8.95, 7.832, 18.578], [3.373, 6.085, 23.549], [0.976, 4.336, 21.546], [0.936, 9.588, 23.504], [4.388, 1.71, 16.508], [9.165, 0.781, 18.885], [8.625, 9.587, 23.552], [7.691, 4.157, 19.67], [6.224, 4.341, 21.539], [6.034, 8.805, 12.234], [4.229, 4.167, 19.061], [3.809, 7.892, 19.091], [7.476, 4.339, 23.125], [3.379, 9.592, 23.548], [6.183, 9.59, 23.493], [4.815, 9.591, 22.018], [0.624, 8.403, 17.37], [10.067, 9.59, 22.03], [3.378, 2.59, 23.548], [2.282, 9.137, 19.513], [3.695, 4.339, 21.731], [1.483, 10.031, 14.744], [9.279, 1.302, 14.254], [4.937, 9.506, 19.944], [3.699, 7.84, 21.739], [2.804, 6.865, 14.811], [4.815, 2.591, 22.018], [7.478, 0.838, 23.125], [0.934, 2.591, 23.506], [10.066, 2.59, 22.031], [2.228, 4.338, 23.129], [5.896, 0.726, 19.275], [7.56, 9.98, 19.432], [8.948, 7.842, 21.734], [6.178, 6.09, 23.496], [2.228, 7.839, 23.129], [6.225, 7.838, 21.537], [0.977, 7.842, 21.545], [4.493, 6.068, 19.868], [3.698, 0.842, 21.732], [2.348, 3.476, 19.222], [5.879, 7.872, 18.09], [2.233, 0.839, 23.13], [2.611, 1.718, 15.488], [7.231, 7.932, 19.562], [9.174, 4.061, 18.162], [10.03, 2.655, 19.989], [5.023, 2.599, 19.976], [0.931, 6.094, 23.497], [5.289, 6.325, 15.493], [8.621, 6.092, 23.548], [4.812, 6.089, 22.02], [5.353, 8.806, 16.324], [6.182, 2.592, 23.492], [10.212, 9.795, 19.928], [10.42, 6.06, 19.982], [1.783, 6.991, 16.676], [8.932, 10.825, 16.917], [8.951, 0.839, 21.739], [0.977, 0.838, 21.549], [6.226, 0.838, 21.539], [0.499, 7.977, 19.343], [10.062, 6.092, 22.024], [9.069, 0.79, 12.217], [7.413, 0.565, 15.255], [5.145, 10.413, 11.484], [10.273, 3.997, 13.286], [6.254, 4.541, 16.278], [0.557, 1.231, 18.042], [7.34, 10.046, 13.026], [0.622, 5.242, 17.294], [1.029, 7.231, 13.435], [0.202, 6.959, 15.357], [0.307, 1.208, 15.876], [1.051, 2.562, 12.483], [2.161, 6.671, 18.696], [7.196, 8.774, 15.623], [6.115, 2.433, 15.645], [4.957, 8.162, 13.785], [4.23, 3.706, 17.093], [8.421, 5.592, 16.24], [9.028, 7.864, 16.451], [2.06, 0.827, 19.491]]}, "run_times": ["melt and quench of 2 cells with the learned potential PET-MAD, 64 runs (164 atoms): 2,312 to 5,777 s each on 4 vCPUs (AMD EPYC, Intel Xeon).", "r²SCAN relaxation in VASP, 128 runs (164 atoms): 1,114 to 4,416 s each on 16 vCPUs (AMD EPYC, Intel Xeon).", "HSE06 single point in VASP, 4 runs (164 atoms): 1,417 to 2,151 s each on 16 vCPUs (AMD EPYC)."]}